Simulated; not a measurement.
{"series": "Permittivity and gap: Ruddlesden–Popper A₅Ti₄O₁₃, stress-free", "what_changes": "A", "about": "These values are gathered from the members' own records, and the series may have further members that aren't given here. A pair of members is compared in the methods that have both. The methods disagree on it if two put it in opposite orders, each by more than any stated margin, and it's otherwise too close to tell if one is within that margin. Signs are counted likewise. A percentage is null where the mean size is within the margin. Agreement between methods doesn't show that they're right.", "quantities": [{"quantity": "1000 over the mean static permittivity", "methods_and_checks": ["DFT in VASP at 0 K, in small ordered cells, from structures that the learned potential PET-MAD proposed. Each functional has its own relaxations. A ferroelectric cell's permittivity is that of one frozen domain. So a dopant or strain that makes it more polar can lower it here, and yet raise it at room temperature, by bringing the Curie point nearer. No such permittivity has a check against measurements. Of the checks against measurements that bear on such cells, r²SCAN+rVV10 passed 2 and missed 2, as the members' records say."]}, {"quantity": "the permittivity between fields of ±1 MV/cm along the most polarisable axis", "methods_and_checks": ["DFT in VASP at 0 K, in small ordered cells, from structures that the learned potential PET-MAD proposed. Each functional has its own relaxations. Of the checks against measurements that bear on such cells, r²SCAN+rVV10 passed none and missed 1, as the members' records say."], "agreement": {"margin": 4.5, "all methods": {"on_each_pair's_order": {"agree": 1, "disagree": 2}}, "LDA against r²SCAN+rVV10": {"on_each_pair's_order": {"agree": 1, "disagree": 2}, "mean_difference": 40.5, "mean_absolute_difference_as_percent_of_the_mean_size": 60.3}}}, {"quantity": "the gap, in eV", "methods_and_checks": ["DFT in VASP at 0 K, in small ordered cells, from structures that the learned potential PET-MAD proposed. Each functional has its own relaxations, but for the hybrids and any G₀W₀, which are on the r²SCAN+rVV10 structures. Of the checks against measurements that bear on such cells, HSE06 passed 1 and missed none, as the members' records say."], "agreement": {"margin": 0.02, "all methods": {"on_each_pair's_order": {"agree": 3, "disagree": 0}}, "LDA against r²SCAN+rVV10": {"on_each_pair's_order": {"agree": 3, "disagree": 0}, "mean_difference": -0.483, "mean_absolute_difference_as_percent_of_the_mean_size": 18.9}, "HSE06 against r²SCAN+rVV10": {"on_each_pair's_order": {"agree": 3, "disagree": 0}, "mean_difference": 1.14, "mean_absolute_difference_as_percent_of_the_mean_size": 44.5}, "dielectric-dependent hybrid against r²SCAN+rVV10": {"on_each_pair's_order": {"agree": 3, "disagree": 0}, "mean_difference": 1.17, "mean_absolute_difference_as_percent_of_the_mean_size": 45.6}}}]}